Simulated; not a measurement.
{"formula": "Sc2Mg2AgAu2Zn", "space_group": "P-4m2", "property": "surface energy and work function", "of": {"face": "(1 0 0)", "terminations": ["ScMgAgAu, with ScMgAuZn at 2.35 Å beneath it as cut", "ScMgAuZn, with ScMgAgAu at 2.35 Å beneath it as cut"]}, "method": {"name": "r²SCAN on a slab", "program": "dft", "known_error": "In our r²SCAN tests, work functions were 0.2 eV too low on average and up to 0.7 (37 faces of 16 crystals), and five elements' mean surface energies within 21% of measurement; compounds' are untested."}, "notes": ["The surface stress is rough: in our test on one face of a metal, it went from 0.8 to 1.9 N/m with the mesh and the thickness.", "The slab's two sides differ, so its energy and stress are their means, and any pair of numbers is in the order of the terminations.", "The slab is bare and stoichiometric. A learned potential (PET-OMat) chose its cut and starting positions, from which r²SCAN relaxed it, with its middle held. A reconstruction may have been missed, and no other thickness was tried.", "The values leave out spin–orbit coupling."], "structure": {"cell": {"a": 4.691, "c": 6.621}, "sites": [["Sc", "2g", 0, 0.5, 0.2543], ["Mg", "2g", 0, 0.5, 0.7493], ["Ag", "1a", 0, 0, 0], ["Au", "1b", 0.5, 0.5, 0], ["Au", "1d", 0, 0, 0.5], ["Zn", "1c", 0.5, 0.5, 0.5]], "relaxed_in": "r²SCAN", "starting_structure": "a calculated one from the Open Quantum Materials Database", "slab": {"atoms": 24, "thickness_A": 14.1, "surface_cell": {"a": 4.69, "b": 6.62, "gamma": 90.0}}}, "values": {"mean_surface_energy_J_per_m2": 1.18, "work_function_eV": [3.84, 3.82], "mean_tensile_surface_stress_averaged_over_directions_N_per_m": 1.0, "outer_atoms_move_out_from_slab_middle_A": [{"Sc": -0.03, "Mg": 0.0, "Ag": -0.02, "Au": -0.19}, {"Sc": 0.01, "Mg": 0.01, "Au": -0.21, "Zn": 0.05}]}, "ground_state": {"method": "r²SCAN", "program": "dft", "energy_above_hull_meV_per_atom": 3, "magnetic_order": "none"}, "notes_on_the_results": {"notes": ["The cut breaks 12.9 Sc–Mg (3.32 Å), 6.4 Ag–Au (3.32 Å), 6.4 Au–Zn (3.32 Å), 6.4 Mg–Au (2.87 Å), 6.4 Sc–Au (2.85 to 2.89 Å), 3.2 Mg–Ag (2.87 Å), 3.2 Mg–Zn (2.87 Å), 3.2 Sc–Ag (2.89 Å) and 3.2 Sc–Zn (2.85 Å) bonds per nm², for the two new faces together."]}, "run_times": {"this_property": ["The learned potential PET-OMat, first guess at the structure, which DFT may not use (8 atoms): 11 s on 4 vCPUs (AMD EPYC).", "The learned potential PET-OMat, screening and relaxations of candidate slabs, 4 runs (at most 112 atoms): from 34 s (1 face) to 2.9 min (13 faces) on 16 vCPUs (AMD EPYC), summing to 4.8 min.", "r²SCAN relaxation in a fixed cell, 6 runs (cell with vacuum): from 27 s (16 atoms, 64 k-points, 3 steps) to 3.3 min (48 atoms, 20 k-points, 5 steps) on 16 vCPUs (Intel Xeon), summing to 8.1 min.", "r²SCAN single point, 8 runs: from 30 s (16 atoms, 810 k-points) to 3.4 min (48 atoms, 42 k-points, cell with vacuum) on 16 vCPUs (Intel Xeon), summing to 10 min.", "r²SCAN single point, 3 runs (8 atoms): from 41 s (1,440 k-points) to 92 s (1,428 k-points) on 4 vCPUs (Intel Xeon), summing to 3.5 min.", "Together these used 6.4 vCPU-hours.", "These runs were for 6 cuts of its faces together."]}}